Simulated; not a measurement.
{"formula": "Sc6Zn5Ge", "space_group": "Cmmm", "property": "magnetic ground state among collinear orders", "method": {"name": "r²SCAN", "program": "dft", "known_error": "On metals with no moment on V to Ni or in an f shell in our tests, it told rightly whether a magnet has a net moment or is an antiferromagnet in 4 of 7, gave moments to 7 of 18 that have no magnetic order, and made weak magnets' moments several times too large. Its competing phases and elements may have used any of our builds. Put on one zero, their energies agreed within 0.13 meV per atom in nine of ten, but about one magnetic run in fifty ended in another state."}, "structure": {"cell": {"a": 4.707, "b": 14.202, "c": 6.608}, "sites": [["Sc", "4k", 0, 0, 0.2525], ["Sc", "8n", 0, 0.3342, 0.2479], ["Zn", "2b", 0.5, 0, 0], ["Zn", "4i", 0, 0.1663, 0], ["Zn", "4j", 0, 0.1771, 0.5], ["Ge", "2c", 0.5, 0, 0.5]], "relaxed_in": "r²SCAN", "starting_structure": "a calculated one from the Alexandria database"}, "values": {"magnetic_order": "none", "kind_of_order_is_decided_in_this_method": true, "net_moment_μB_per_formula_unit": 0.0}, "ground_state": {"method": "r²SCAN", "program": "dft", "energy_above_hull_meV_per_atom": 39}, "notes_on_the_results": {"notes": ["No lower state came from starting with parallel or opposed spins."]}}